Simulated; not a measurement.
{"formula": "LaRhSn", "space_group": "P-62m", "property": "optical response and colour of a metal", "method": {"name": "r²SCAN", "program": "dft", "known_error": "In our tests on 21 metals, its reflectance near 633 nm missed the measured one by 4 percentage points in the median, but by 19 to 28 in copper, TiN and AuAl₂, and in an earlier test by 38 in VN."}, "notes": ["The spectrum is that of independent particles, without local fields or spin–orbit coupling. The free electrons' damping isn't calculated, but taken as 0.1 eV. The transitions between bands are smeared by 0.1 eV, and their lifetimes, which would smooth peaks and dips, are left out.", "A reflectance is a flat surface's at normal incidence, and the colour is that of its mirror reflection in daylight. They and ε are means over polarisations. The film is free-standing and has that mean ε, and the sunlight is AM1.5G. The sphere is far smaller than the wavelength, and a value for a range is a mean over photon energy. The dip is the lowest clear local minimum from 390 to 750 nm, and its place is only rough.", "r²SCAN misplaces the f levels of La, so the transitions from or to them are unreliable.", "The lowest plasmon is taken as the first energy at which ε₁ rises through zero with an ε₂ under 2, or under 5 if that zero is sharp. The strongest peak of energy loss can lie far higher. Over 8 eV ε₁ often grazes zero, so the plasmon can be many eV wide, and another zero could have counted. Its energy hasn't been tested against measurement."], "values": {"unscreened_plasma_energy_of_free_electrons_eV": 2.79, "least_unscreened_plasma_energy_over_polarisations_eV": 2.64, "polarisation_of_plasmon_and_onset": "along c", "lowest_plasmon_eV": 13.26, "interband_onset_eV": null, "reflectance_percent": {"450 nm": 49, "550 nm": 52, "633 nm": 49, "650 nm": 48}, "permittivity_at_633_nm": {"ε1": 10, "ε2": 20}, "dip_in_reflectance": {"wavelength_nm": 660, "reflectance_percent": 47}, "interband_ε2": {"0.5 eV": 39, "0.75 eV": 22, "1 eV": 17, "1.25 eV": 19, "1.5 eV": 20, "2 eV": 21, "3 eV": 14, "5 eV": 9.1}, "colour_CIELAB": {"L*": 77, "a*": -1, "b*": 3, "C*": 3}, "sunlight_absorbed_by_an_opaque_piece_percent": 49, "daylight_through_a_10_nm_film_percent": 21, "width_of_hyperbolic_range_eV": 0.0, "absorption_of_a_small_sphere_in_water_um2_per_um3": {"400 to 700 nm": 13, "700 to 1350 nm": 5.3}, "mean_interband_ε2_from_800_to_2500_nm": 22}, "structure": {"cell": {"a": 7.515, "c": 4.238}, "sites": [["La", "3f", 0.4172, 0, 0], ["Rh", "1a", 0, 0, 0], ["Rh", "2d", "1/3", "2/3", 0.5], ["Sn", "3g", 0.7558, 0, 0.5]], "relaxed_in": "r²SCAN", "starting_structure": "a calculated one from the Materials Project"}, "ground_state": {"method": "r²SCAN", "program": "dft", "energy_above_hull_meV_per_atom": 0, "magnetic_order": "none"}, "notes_on_the_results": {"notes": ["The free electrons' plasma energy is 2.79 eV (2.6 across c and 3.1 along c). The plasmon is given for light polarised along c, where the crystal conducts best. That polarisation's ε₁ first rises through zero at 0.76 eV, but with an ε₂ of 12 that is too damped to count as a plasmon. The lowest zero that is sharp, or has little loss, is the plasmon at 13.26 eV.", "Up to 8 eV, the mean ε₂ of the transitions between bands has a local peak of 23 at 2.1 eV. For light polarised along c, the ε₂ of the transitions between bands is already over 1 at 0.3 eV, the lowest energy that is looked at, so no onset is given. A clear window, in which it stays under 1 just above the plasmon, is looked for only where the plasmon lies under 5 eV.", "The absorption of a small sphere of it in water has no strong, clear peak between 0.5 and 5 eV, but rises to 59 μm² per μm³ by 5 eV. The sphere's plasmon needs ε₁ near −3.5 and a small ε₂.", "From 3.31 eV to 3.67 eV, ε₁ is negative for one polarisation and positive for another, and that is the widest of several such stretches. But to count as hyperbolic it has to be larger in size than ε₂ in both, and no such range is 0.05 eV wide. Within that stretch it comes nearest at 3.44 eV, where ε is 2.6 + 13i across c and −1.1 + 13i along c."]}, "run_times": {"this_property": ["r²SCAN single point with independent-particle optics (9 atoms, 360 k-points, 110 empty bands): 40 min on 4 vCPUs (AMD EPYC)."]}}